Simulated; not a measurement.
{"material": "amorphous Hf₀.₉Sc₀.₁O₁.₉₅ on GaN", "family": "amorphous insulators on GaN and silicon carbide", "design": {"channel": "GaN", "host": "Hf", "guest": "Sc", "share": 0.1, "nitrogen": 0}, "what": "one periodic stack of amorphous Hf₀.₉Sc₀.₁O₁.₉₅ and GaN(0001), with two interfaces", "formula": "Ga120Hf32Sc4H18N120O79", "method": "Quenched from the melt with the learned potential PET-MAD, and partly relaxed in r²SCAN with the channel's inner planes held. The barriers use this stack's line-up, HSE06 edges for the channel, and dielectric-dependent PBE0 edges for the vibrating glass. The channel is two mirrored halves, whose backs are capped with hydrogen and face each other across a gap.", "check_against_measurements": {"summary": "Barriers for holes were compared with 18 photoemission values from three groups, mostly of simple oxides on GaN. A change of insulator within one group's values was 0.63 eV off, against 1.03 eV for predicting no change, but among the metal oxides alone it was hardly better than predicting no change. Barriers for electrons failed the same check (1.6 eV off, no better than no change), and oxynitrides, the interface's own dipole and the other properties are unchecked.", "properties": {"barrier for holes": {"bar": "missed, with an error in a change of 0.63 eV, where 0.5 was allowed and predicting no change gives 1.03", "least_change_taken_as_resolved": "0.65 eV"}}, "failed": {"barrier for electrons": "an error in a change of 1.63 eV, against a bar of 0.50 and 1.60 for predicting no change"}}, "known_limit": "Against 12 measured cases on GaN and SiC, ten of this method's conduction edges were within about 0.8 eV, as often high as low. MgO's was about 3 eV too low, and that of an oxide of Al and Ti 1.5 eV too high. So a change in the barrier for electrons between insulators was no better than predicting none.", "caveats": ["By our own rule, a cell is partly crystallised if its cations' strongest Bragg peak is over half a perfect crystal's. Glassy ones have 0.15 to 0.4 of it, and some lie between.", "The hybrid's gaps of these glasses can miss those of real films by about 2 eV either way. Silica's is 9.9 eV against a measured 8.9 (Afanas'ev and Stesmans, 2000), and MgO's barriers on GaN are 2.3 eV for holes and 0.1 for electrons, against a measured 1.2 and 2.8 (Supardan and colleagues, 2019)."], "against_photoemission": "This very pair wasn't compared. In the check's HfO₂ on GaN, the barrier for holes is 0.31 eV above the median of 2 series of measurements (whose values span 1.3 eV). This design may miss by another amount.", "quench_ps": 13.8, "partly_crystallised": false, "strongest_bragg_peak_of_the_cations": 0.296, "barriers_ev": {"electrons": 1.876, "holes": 1.032}, "r2scan_gap_at_one_k_point_ev": 2.384, "largest_force_left_ev_angstrom": 0.055, "structure_from_learned_potential": {"lattice_angstrom": [[9.567, 5.524, 0.0], [-9.567, 5.524, 0.0], [0.0, 0.0, 44.781]], "sites_fractional": [["Ga", 0.9942, 0.4957, 0.6275], ["Ga", 0.1681, 0.8316, 0.6256], ["Ga", 0.9977, 0.9957, 0.627], ["Ga", 0.1688, 0.3328, 0.6266], ["Ga", 0.3325, 0.6661, 0.6283], ["Ga", 0.3269, 0.1601, 0.6246], ["Ga", 0.4972, 0.4991, 0.6269], ["Ga", 0.664, 0.8303, 0.6268], ["Ga", 0.4971, 0.9969, 0.6266], ["Ga", 0.6649, 0.3322, 0.626], ["Ga", 0.831, 0.6632, 0.6269], ["Ga", 0.8324, 0.1628, 0.6256], ["N", 0.1634, 0.6606, 0.6131], ["N", 0.3325, 0.9961, 0.6107], ["N", 0.161, 0.1637, 0.6123], ["N", 0.3322, 0.5002, 0.6125], ["N", 0.4991, 0.8313, 0.6125], ["N", 0.4967, 0.3322, 0.6124], ["N", 0.6656, 0.6644, 0.6127], ["N", 0.8313, 0.9955, 0.6121], ["N", 0.6661, 0.1648, 0.6127], ["N", 0.8309, 0.4984, 0.6122], ["N", 0.9978, 0.8297, 0.6123], ["N", 0.0002, 0.3316, 0.6127], ["Ga", 0.1665, 0.6655, 0.5691], ["Ga", 0.3334, 0.9992, 0.5679], ["Ga", 0.1654, 0.1662, 0.5685], ["Ga", 0.3334, 0.5005, 0.5689], ["Ga", 0.4998, 0.8329, 0.5689], ["Ga", 0.4998, 0.3337, 0.5687], ["Ga", 0.6667, 0.6665, 0.5689], ["Ga", 0.8331, 0.9991, 0.5686], ["Ga", 0.6664, 0.1662, 0.5687], ["Ga", 0.8334, 0.5001, 0.5686], ["Ga", 0.9996, 0.8329, 0.5687], ["Ga", 0.0004, 0.3335, 0.5689], ["N", 0.0, 0.5, 0.5543], ["N", 0.1667, 0.8333, 0.5543], ["N", 0.0, 0.0, 0.5543], ["N", 0.1667, 0.3333, 0.5543], ["N", 0.3333, 0.6667, 0.5543], ["N", 0.3333, 0.1667, 0.5543], ["N", 0.5, 0.5, 0.5543], ["N", 0.6667, 0.8333, 0.5543], ["N", 0.5, 0.0, 0.5543], ["N", 0.6667, 0.3333, 0.5543], ["N", 0.8333, 0.6667, 0.5543], ["N", 0.8333, 0.1667, 0.5543], ["Ga", 0.0, 0.5, 0.5106], ["Ga", 0.1667, 0.8333, 0.5106], ["Ga", 0.0, 0.0, 0.5106], ["Ga", 0.1667, 0.3333, 0.5106], ["Ga", 0.3333, 0.6667, 0.5106], ["Ga", 0.3333, 0.1667, 0.5106], ["Ga", 0.5, 0.5, 0.5106], ["Ga", 0.6667, 0.8333, 0.5106], ["Ga", 0.5, 0.0, 0.5106], ["Ga", 0.6667, 0.3333, 0.5106], ["Ga", 0.8333, 0.6667, 0.5106], ["Ga", 0.8333, 0.1667, 0.5106], ["N", 0.1667, 0.6667, 0.4963], ["N", 0.3333, 1.0, 0.4963], ["N", 0.1667, 0.1667, 0.4963], ["N", 0.3333, 0.5, 0.4963], ["N", 0.5, 0.8333, 0.4963], ["N", 0.5, 0.3333, 0.4963], ["N", 0.6667, 0.6667, 0.4963], ["N", 0.8333, 1.0, 0.4963], ["N", 0.6667, 0.1667, 0.4963], ["N", 0.8333, 0.5, 0.4963], ["N", 0.0, 0.8333, 0.4963], ["N", 1.0, 0.3333, 0.4963], ["Ga", 0.1667, 0.6667, 0.4526], ["Ga", 0.3333, 1.0, 0.4526], ["Ga", 0.1667, 0.1667, 0.4526], ["Ga", 0.3333, 0.5, 0.4526], ["Ga", 0.5, 0.8333, 0.4526], ["Ga", 0.5, 0.3333, 0.4526], ["Ga", 0.6667, 0.6667, 0.4526], ["Ga", 0.8333, 1.0, 0.4526], ["Ga", 0.6667, 0.1667, 0.4526], ["Ga", 0.8333, 0.5, 0.4526], ["Ga", 0.0, 0.8333, 0.4526], ["Ga", 1.0, 0.3333, 0.4526], ["N", 0.0, 0.5, 0.4383], ["N", 0.1667, 0.8333, 0.4383], ["N", 0.0, 0.0, 0.4383], ["N", 0.1667, 0.3333, 0.4383], ["N", 0.3333, 0.6667, 0.4383], ["N", 0.3333, 0.1667, 0.4383], ["N", 0.5, 0.5, 0.4383], ["N", 0.6667, 0.8333, 0.4383], ["N", 0.5, 0.0, 0.4383], ["N", 0.6667, 0.3333, 0.4383], ["N", 0.8333, 0.6667, 0.4383], ["N", 0.8333, 0.1667, 0.4383], ["Ga", 0.0, 0.5, 0.3946], ["Ga", 0.1667, 0.8333, 0.3946], ["Ga", 0.0, 0.0, 0.3946], ["Ga", 0.1667, 0.3333, 0.3946], ["Ga", 0.3333, 0.6667, 0.3946], ["Ga", 0.3333, 0.1667, 0.3946], ["Ga", 0.5, 0.5, 0.3946], ["Ga", 0.6667, 0.8333, 0.3946], ["Ga", 0.5, 0.0, 0.3946], ["Ga", 0.6667, 0.3333, 0.3946], ["Ga", 0.8333, 0.6667, 0.3946], ["Ga", 0.8333, 0.1667, 0.3946], ["N", 0.1667, 0.6667, 0.3803], ["N", 0.3333, 1.0, 0.3803], ["N", 0.1667, 0.1667, 0.3803], ["N", 0.3333, 0.5, 0.3803], ["N", 0.5, 0.8333, 0.3803], ["N", 0.5, 0.3333, 0.3803], ["N", 0.6667, 0.6667, 0.3803], ["N", 0.8333, 1.0, 0.3803], ["N", 0.6667, 0.1667, 0.3803], ["N", 0.8333, 0.5, 0.3803], ["N", 0.0, 0.8333, 0.3803], ["N", 1.0, 0.3333, 0.3803], ["H", 0.3333, 1.0, 0.3575], ["H", 0.1667, 0.1667, 0.3575], ["H", 0.3333, 0.5, 0.3575], ["H", 0.5, 0.8333, 0.3575], ["H", 0.6667, 0.6667, 0.3575], ["H", 0.6667, 0.1667, 0.3575], ["H", 0.8333, 0.5, 0.3575], ["H", 0.0, 0.8333, 0.3575], ["H", 1.0, 0.3333, 0.3575], ["Ga", 0.0036, 0.5029, 0.0005], ["Ga", 0.1702, 0.8397, 0.9995], ["Ga", 0.0001, 0.0012, 1.0], ["Ga", 0.1666, 0.336, 0.9992], ["Ga", 0.3343, 0.6703, 0.9992], ["Ga", 0.3397, 0.1733, 0.9995], ["Ga", 0.5026, 0.5089, 1.0], ["Ga", 0.6709, 0.8372, 0.0006], ["Ga", 0.5024, 0.0049, 0.0002], ["Ga", 0.6706, 0.3368, 0.0001], ["Ga", 0.8358, 0.6665, 0.0016], ["Ga", 0.8375, 0.1722, 0.0026], ["N", 0.1701, 0.6725, 0.0139], ["N", 0.3371, 0.0065, 0.0147], ["N", 0.1696, 0.1692, 0.0128], ["N", 0.3341, 0.5029, 0.0137], ["N", 0.5019, 0.8365, 0.0134], ["N", 0.5046, 0.3415, 0.0136], ["N", 0.6695, 0.6695, 0.0148], ["N", 0.835, 0.0027, 0.0151], ["N", 0.6679, 0.1705, 0.0149], ["N", 0.836, 0.5005, 0.0148], ["N", 0.002, 0.836, 0.0143], ["N", 0.0045, 0.3387, 0.0156], ["Ga", 0.1674, 0.6677, 0.0576], ["Ga", 0.3339, 0.0009, 0.0579], ["Ga", 0.1672, 0.1671, 0.0573], ["Ga", 0.3333, 0.5003, 0.0576], ["Ga", 0.5001, 0.8337, 0.0576], ["Ga", 0.5007, 0.3345, 0.0577], ["Ga", 0.6669, 0.6668, 0.0583], ["Ga", 0.8336, 1.0, 0.0584], ["Ga", 0.6665, 0.1671, 0.0583], ["Ga", 0.8337, 0.4996, 0.0582], ["Ga", 0.0008, 0.834, 0.0579], ["Ga", 0.0011, 0.3344, 0.0585], ["N", 0.0, 0.5, 0.0723], ["N", 0.1667, 0.8333, 0.0723], ["N", 0.0, 0.0, 0.0723], ["N", 0.1667, 0.3333, 0.0723], ["N", 0.3333, 0.6667, 0.0723], ["N", 0.3333, 0.1667, 0.0723], ["N", 0.5, 0.5, 0.0723], ["N", 0.6667, 0.8333, 0.0723], ["N", 0.5, 0.0, 0.0723], ["N", 0.6667, 0.3333, 0.0723], ["N", 0.8333, 0.6667, 0.0723], ["N", 0.8333, 0.1667, 0.0723], ["Ga", 0.0, 0.5, 0.116], ["Ga", 0.1667, 0.8333, 0.116], ["Ga", 0.0, 0.0, 0.116], ["Ga", 0.1667, 0.3333, 0.116], ["Ga", 0.3333, 0.6667, 0.116], ["Ga", 0.3333, 0.1667, 0.116], ["Ga", 0.5, 0.5, 0.116], ["Ga", 0.6667, 0.8333, 0.116], ["Ga", 0.5, 0.0, 0.116], ["Ga", 0.6667, 0.3333, 0.116], ["Ga", 0.8333, 0.6667, 0.116], ["Ga", 0.8333, 0.1667, 0.116], ["N", 0.1667, 0.6667, 0.1303], ["N", 0.3333, 1.0, 0.1303], ["N", 0.1667, 0.1667, 0.1303], ["N", 0.3333, 0.5, 0.1303], ["N", 0.5, 0.8333, 0.1303], ["N", 0.5, 0.3333, 0.1303], ["N", 0.6667, 0.6667, 0.1303], ["N", 0.8333, 1.0, 0.1303], ["N", 0.6667, 0.1667, 0.1303], ["N", 0.8333, 0.5, 0.1303], ["N", 0.0, 0.8333, 0.1303], ["N", 1.0, 0.3333, 0.1303], ["Ga", 0.1667, 0.6667, 0.174], ["Ga", 0.3333, 1.0, 0.174], ["Ga", 0.1667, 0.1667, 0.174], ["Ga", 0.3333, 0.5, 0.174], ["Ga", 0.5, 0.8333, 0.174], ["Ga", 0.5, 0.3333, 0.174], ["Ga", 0.6667, 0.6667, 0.174], ["Ga", 0.8333, 1.0, 0.174], ["Ga", 0.6667, 0.1667, 0.174], ["Ga", 0.8333, 0.5, 0.174], ["Ga", 0.0, 0.8333, 0.174], ["Ga", 1.0, 0.3333, 0.174], ["N", 0.0, 0.5, 0.1883], ["N", 0.1667, 0.8333, 0.1883], ["N", 0.0, 0.0, 0.1883], ["N", 0.1667, 0.3333, 0.1883], ["N", 0.3333, 0.6667, 0.1883], ["N", 0.3333, 0.1667, 0.1883], ["N", 0.5, 0.5, 0.1883], ["N", 0.6667, 0.8333, 0.1883], ["N", 0.5, 0.0, 0.1883], ["N", 0.6667, 0.3333, 0.1883], ["N", 0.8333, 0.6667, 0.1883], ["N", 0.8333, 0.1667, 0.1883], ["Ga", 0.0, 0.5, 0.232], ["Ga", 0.1667, 0.8333, 0.232], ["Ga", 0.0, 0.0, 0.232], ["Ga", 0.1667, 0.3333, 0.232], ["Ga", 0.3333, 0.6667, 0.232], ["Ga", 0.3333, 0.1667, 0.232], ["Ga", 0.5, 0.5, 0.232], ["Ga", 0.6667, 0.8333, 0.232], ["Ga", 0.5, 0.0, 0.232], ["Ga", 0.6667, 0.3333, 0.232], ["Ga", 0.8333, 0.6667, 0.232], ["Ga", 0.8333, 0.1667, 0.232], ["N", 0.1667, 0.6667, 0.2463], ["N", 0.3333, 1.0, 0.2463], ["N", 0.1667, 0.1667, 0.2463], ["N", 0.3333, 0.5, 0.2463], ["N", 0.5, 0.8333, 0.2463], ["N", 0.5, 0.3333, 0.2463], ["N", 0.6667, 0.6667, 0.2463], ["N", 0.8333, 1.0, 0.2463], ["N", 0.6667, 0.1667, 0.2463], ["N", 0.8333, 0.5, 0.2463], ["N", 0.0, 0.8333, 0.2463], ["N", 1.0, 0.3333, 0.2463], ["H", 0.3333, 1.0, 0.2691], ["H", 0.1667, 0.1667, 0.2691], ["H", 0.3333, 0.5, 0.2691], ["H", 0.5, 0.8333, 0.2691], ["H", 0.6667, 0.6667, 0.2691], ["H", 0.6667, 0.1667, 0.2691], ["H", 0.8333, 0.5, 0.2691], ["H", 0.0, 0.8333, 0.2691], ["H", 1.0, 0.3333, 0.2691], ["O", 0.5081, 0.0276, 0.9589], ["O", 0.5152, 0.109, 0.9043], ["O", 0.3752, 0.1709, 0.7677], ["Hf", 0.4872, 0.1695, 0.806], ["Hf", 0.4461, 0.9398, 0.873], ["Hf", 0.0944, 0.9197, 0.8868], ["O", 0.8262, 0.6551, 0.6698], ["O", 0.5694, 0.5598, 0.7778], ["Hf", 0.2723, 0.9604, 0.7502], ["O", 0.1553, 0.8236, 0.6662], ["O", 0.1619, 0.028, 0.8503], ["O", 0.814, 0.3408, 0.9103], ["Hf", 0.34, 0.4605, 0.7002], ["Hf", 0.3844, 0.8361, 0.8034], ["O", 0.3738, 0.7555, 0.8462], ["O", 0.6357, 0.0072, 0.8539], ["O", 0.6529, 0.3257, 0.6674], ["Hf", 0.6891, 0.1679, 0.9333], ["O", 0.8381, 0.7977, 0.783], ["O", 0.7428, 0.5789, 0.8258], ["O", 0.2363, 0.3364, 0.852], ["O", 0.5262, 0.8531, 0.9017], ["O", 0.8804, 0.3324, 0.725], ["O", 0.9731, 0.632, 0.7176], ["Hf", 0.9476, 0.377, 0.8729], ["O", 0.9802, 0.1552, 0.7179], ["O", 0.4983, 0.0162, 0.7764], ["Hf", 0.1606, 0.4958, 0.931], ["Hf", 0.0103, 0.815, 0.6901], ["Hf", 0.8774, 0.7071, 0.7512], ["O", 0.4959, 0.5252, 0.6682], ["O", 0.9768, 0.9641, 0.6687], ["O", 0.2789, 0.6748, 0.7741], ["O", 0.5049, 0.5213, 0.9568], ["O", 0.1434, 0.3354, 0.9584], ["O", 0.0561, 0.3237, 0.9057], ["Hf", 0.8448, 0.8154, 0.9348], ["Hf", 0.7973, 0.1184, 0.8215], ["Hf", 0.1067, 0.5849, 0.7459], ["O", 0.264, 0.7795, 0.7262], ["O", 0.4267, 0.3266, 0.7074], ["O", 0.9723, 0.9924, 0.9588], ["Hf", 0.5068, 0.7063, 0.9301], ["O", 0.1376, 0.4958, 0.8523], ["Hf", 0.1196, 0.3692, 0.816], ["O", 0.6877, 0.7547, 0.9045], ["O", 0.4491, 0.3624, 0.8947], ["O", 0.226, 0.864, 0.7874], ["O", 0.2284, 0.0977, 0.9074], ["O", 0.4376, 0.0324, 0.7202], ["O", 0.313, 0.1358, 0.6645], ["O", 0.3806, 0.1997, 0.9576], ["Sc", 0.7991, 0.4478, 0.7009], ["O", 0.6726, 0.8322, 0.6689], ["O", 0.672, 0.8132, 0.9596], ["O", 0.3368, 0.6589, 0.9573], ["Hf", 0.3498, 0.5648, 0.8571], ["O", 0.6766, 0.2138, 0.8188], ["O", 0.5392, 0.7791, 0.794], ["O", 0.8288, 0.8212, 0.7165], ["O", 0.0775, 0.8878, 0.7342], ["O", 0.48, 0.2902, 0.8414], ["Sc", 0.6579, 0.6645, 0.6937], ["O", 0.6326, 0.3527, 0.783], ["Hf", 0.8295, 0.9889, 0.6947], ["Sc", 0.9785, 0.1581, 0.9331], ["Hf", 0.6329, 0.4725, 0.8645], ["Hf", 0.8906, 0.5428, 0.9275], ["O", 0.6767, 0.3437, 0.9575], ["O", 0.9416, 0.972, 0.9001], ["O", 0.8578, 0.1519, 0.6668], ["O", 0.7779, 0.1304, 0.7732], ["Hf", 0.4752, 0.1838, 0.6882], ["Sc", 0.972, 0.2239, 0.7588], ["O", 0.0148, 0.5165, 0.9593], ["O", 0.6255, 0.285, 0.7256], ["O", 0.9504, 0.4517, 0.6681], ["O", 0.7793, 0.0721, 0.9135], ["Hf", 0.41, 0.5932, 0.7691], ["O", 0.9509, 0.7402, 0.9088], ["O", 0.2603, 0.8866, 0.896], ["O", 0.8403, 0.659, 0.9603], ["O", 0.0007, 0.173, 0.801], ["O", 0.09, 0.4194, 0.7728], ["O", 0.4755, 0.6614, 0.7195], ["O", 0.3416, 0.5637, 0.9034], ["O", 0.699, 0.5035, 0.9085], ["Hf", 0.6419, 0.1223, 0.7427], ["O", 0.9284, 0.3562, 0.8212], ["O", 0.1943, 0.8789, 0.9597], ["O", 0.9333, 0.5765, 0.7753], ["O", 0.8988, 0.1777, 0.8602], ["O", 0.7993, 0.4354, 0.8574], ["Hf", 0.6829, 0.7225, 0.8116], ["O", 0.167, 0.4846, 0.7159], ["Hf", 0.516, 0.3807, 0.7499], ["Hf", 0.3378, 0.0185, 0.9342], ["Hf", 0.8041, 0.4398, 0.8098], ["O", 0.4858, 0.9976, 0.6677], ["O", 0.551, 0.6008, 0.8521], ["Hf", 0.7457, 0.9399, 0.8798], ["O", 0.8413, 0.1846, 0.9622], ["O", 0.7792, 0.904, 0.836], ["O", 0.3473, 0.684, 0.6692], ["O", 0.3407, 0.4131, 0.7463], ["O", 0.6501, 0.9801, 0.7164], ["O", 0.7012, 0.5499, 0.7276], ["O", 0.3259, 0.5123, 0.8101], ["Hf", 0.0035, 0.3282, 0.6906], ["Hf", 0.4324, 0.8366, 0.6984], ["O", 0.181, 0.3503, 0.6689], ["Hf", 0.3003, 0.2158, 0.8665], ["Hf", 0.529, 0.3806, 0.9354], ["O", 0.4018, 0.9982, 0.8329], ["O", 0.0529, 0.5581, 0.9032]]}, "structure_after_r2scan": {"lattice_angstrom": [[9.567, 5.524, 0.0], [-9.567, 5.524, 0.0], [0.0, 0.0, 44.781]], "sites_fractional": [["Ga", 0.993, 0.4941, 0.6276], ["Ga", 0.1675, 0.8309, 0.6256], ["Ga", 0.9969, 0.9943, 0.6272], ["Ga", 0.1677, 0.3322, 0.6266], ["Ga", 0.332, 0.6658, 0.6283], ["Ga", 0.3263, 0.1595, 0.6246], ["Ga", 0.4961, 0.4983, 0.6271], ["Ga", 0.6636, 0.8295, 0.6269], ["Ga", 0.4967, 0.9963, 0.6265], ["Ga", 0.6638, 0.3311, 0.6258], ["Ga", 0.8304, 0.6622, 0.6269], ["Ga", 0.8322, 0.1613, 0.6255], ["N", 0.1624, 0.6596, 0.6132], ["N", 0.3319, 0.9955, 0.6107], ["N", 0.16, 0.163, 0.6123], ["N", 0.3315, 0.4995, 0.6125], ["N", 0.4988, 0.8308, 0.6125], ["N", 0.496, 0.3317, 0.6124], ["N", 0.6648, 0.6634, 0.6128], ["N", 0.8309, 0.9942, 0.6121], ["N", 0.666, 0.1644, 0.6126], ["N", 0.8302, 0.4973, 0.6122], ["N", 0.9973, 0.8288, 0.6123], ["N", 0.9994, 0.3308, 0.6126], ["Ga", 0.1663, 0.6653, 0.5693], ["Ga", 0.3333, 0.9991, 0.568], ["Ga", 0.1652, 0.1662, 0.5686], ["Ga", 0.3332, 0.5005, 0.569], ["Ga", 0.4998, 0.8329, 0.569], ["Ga", 0.4996, 0.3337, 0.5687], ["Ga", 0.6666, 0.6664, 0.569], ["Ga", 0.8331, 0.9989, 0.5687], ["Ga", 0.6664, 0.1661, 0.5688], ["Ga", 0.8334, 0.5001, 0.5687], ["Ga", 0.9996, 0.8328, 0.5688], ["Ga", 0.0004, 0.3335, 0.5689], ["N", 0.0, 0.5, 0.5543], ["N", 0.1667, 0.8333, 0.5543], ["N", 0.0, 0.0, 0.5543], ["N", 0.1667, 0.3333, 0.5543], ["N", 0.3333, 0.6667, 0.5543], ["N", 0.3333, 0.1667, 0.5543], ["N", 0.5, 0.5, 0.5543], ["N", 0.6667, 0.8333, 0.5543], ["N", 0.5, 0.0, 0.5543], ["N", 0.6667, 0.3333, 0.5543], ["N", 0.8333, 0.6667, 0.5543], ["N", 0.8333, 0.1667, 0.5543], ["Ga", 0.0, 0.5, 0.5106], ["Ga", 0.1667, 0.8333, 0.5106], ["Ga", 0.0, 0.0, 0.5106], ["Ga", 0.1667, 0.3333, 0.5106], ["Ga", 0.3333, 0.6667, 0.5106], ["Ga", 0.3333, 0.1667, 0.5106], ["Ga", 0.5, 0.5, 0.5106], ["Ga", 0.6667, 0.8333, 0.5106], ["Ga", 0.5, 0.0, 0.5106], ["Ga", 0.6667, 0.3333, 0.5106], ["Ga", 0.8333, 0.6667, 0.5106], ["Ga", 0.8333, 0.1667, 0.5106], ["N", 0.1667, 0.6667, 0.4963], ["N", 0.3333, 1.0, 0.4963], ["N", 0.1667, 0.1667, 0.4963], ["N", 0.3333, 0.5, 0.4963], ["N", 0.5, 0.8333, 0.4963], ["N", 0.5, 0.3333, 0.4963], ["N", 0.6667, 0.6667, 0.4963], ["N", 0.8333, 1.0, 0.4963], ["N", 0.6667, 0.1667, 0.4963], ["N", 0.8333, 0.5, 0.4963], ["N", 0.0, 0.8333, 0.4963], ["N", 1.0, 0.3333, 0.4963], ["Ga", 0.1667, 0.6667, 0.4526], ["Ga", 0.3333, 1.0, 0.4526], ["Ga", 0.1667, 0.1667, 0.4526], ["Ga", 0.3333, 0.5, 0.4526], ["Ga", 0.5, 0.8333, 0.4526], ["Ga", 0.5, 0.3333, 0.4526], ["Ga", 0.6667, 0.6667, 0.4526], ["Ga", 0.8333, 1.0, 0.4526], ["Ga", 0.6667, 0.1667, 0.4526], ["Ga", 0.8333, 0.5, 0.4526], ["Ga", 0.0, 0.8333, 0.4526], ["Ga", 1.0, 0.3333, 0.4526], ["N", 0.0, 0.5, 0.4383], ["N", 0.1667, 0.8333, 0.4383], ["N", 0.0, 0.0, 0.4383], ["N", 0.1667, 0.3333, 0.4383], ["N", 0.3333, 0.6667, 0.4383], ["N", 0.3333, 0.1667, 0.4383], ["N", 0.5, 0.5, 0.4383], ["N", 0.6667, 0.8333, 0.4383], ["N", 0.5, 0.0, 0.4383], ["N", 0.6667, 0.3333, 0.4383], ["N", 0.8333, 0.6667, 0.4383], ["N", 0.8333, 0.1667, 0.4383], ["Ga", 0.0, 0.5, 0.3946], ["Ga", 0.1667, 0.8333, 0.3946], ["Ga", 0.0, 0.0, 0.3946], ["Ga", 0.1667, 0.3333, 0.3946], ["Ga", 0.3333, 0.6667, 0.3946], ["Ga", 0.3333, 0.1667, 0.3946], ["Ga", 0.5, 0.5, 0.3946], ["Ga", 0.6667, 0.8333, 0.3946], ["Ga", 0.5, 0.0, 0.3946], ["Ga", 0.6667, 0.3333, 0.3946], ["Ga", 0.8333, 0.6667, 0.3946], ["Ga", 0.8333, 0.1667, 0.3946], ["N", 0.1667, 0.6667, 0.3803], ["N", 0.3333, 1.0, 0.3803], ["N", 0.1667, 0.1667, 0.3803], ["N", 0.3333, 0.5, 0.3803], ["N", 0.5, 0.8333, 0.3803], ["N", 0.5, 0.3333, 0.3803], ["N", 0.6667, 0.6667, 0.3803], ["N", 0.8333, 1.0, 0.3803], ["N", 0.6667, 0.1667, 0.3803], ["N", 0.8333, 0.5, 0.3803], ["N", 0.0, 0.8333, 0.3803], ["N", 1.0, 0.3333, 0.3803], ["H", 0.3333, 1.0, 0.3575], ["H", 0.1667, 0.1667, 0.3575], ["H", 0.3333, 0.5, 0.3575], ["H", 0.5, 0.8333, 0.3575], ["H", 0.6667, 0.6667, 0.3575], ["H", 0.6667, 0.1667, 0.3575], ["H", 0.8333, 0.5, 0.3575], ["H", 0.0, 0.8333, 0.3575], ["H", 1.0, 0.3333, 0.3575], ["Ga", 0.0038, 0.5028, 0.0003], ["Ga", 0.1702, 0.8395, 0.9993], ["Ga", 0.9998, 0.0007, 0.9998], ["Ga", 0.1665, 0.3358, 0.999], ["Ga", 0.3343, 0.6699, 0.9989], ["Ga", 0.3396, 0.1727, 0.9991], ["Ga", 0.5026, 0.5084, 0.9996], ["Ga", 0.6708, 0.8366, 0.0003], ["Ga", 0.5021, 0.0046, 1.0], ["Ga", 0.6706, 0.3363, 0.9999], ["Ga", 0.836, 0.6663, 0.0013], ["Ga", 0.8374, 0.172, 0.0025], ["N", 0.1704, 0.6723, 0.0138], ["N", 0.3373, 0.0065, 0.0145], ["N", 0.1698, 0.1689, 0.0127], ["N", 0.3344, 0.5028, 0.0136], ["N", 0.502, 0.8362, 0.0133], ["N", 0.5045, 0.3411, 0.0134], ["N", 0.6697, 0.6692, 0.0147], ["N", 0.835, 0.0026, 0.015], ["N", 0.6678, 0.1702, 0.0148], ["N", 0.8363, 0.5004, 0.0146], ["N", 0.0021, 0.8357, 0.0142], ["N", 0.0045, 0.3385, 0.0155], ["Ga", 0.1674, 0.6677, 0.0575], ["Ga", 0.3338, 0.001, 0.0578], ["Ga", 0.1672, 0.1671, 0.0572], ["Ga", 0.3332, 0.5003, 0.0575], ["Ga", 0.5001, 0.8337, 0.0574], ["Ga", 0.5007, 0.3345, 0.0575], ["Ga", 0.6669, 0.6667, 0.0581], ["Ga", 0.8335, 1.0, 0.0582], ["Ga", 0.6664, 0.1671, 0.0581], ["Ga", 0.8338, 0.4997, 0.0581], ["Ga", 0.0007, 0.8339, 0.0578], ["Ga", 0.0011, 0.3345, 0.0584], ["N", 0.0, 0.5, 0.0723], ["N", 0.1667, 0.8333, 0.0723], ["N", 0.0, 0.0, 0.0723], ["N", 0.1667, 0.3333, 0.0723], ["N", 0.3333, 0.6667, 0.0723], ["N", 0.3333, 0.1667, 0.0723], ["N", 0.5, 0.5, 0.0723], ["N", 0.6667, 0.8333, 0.0723], ["N", 0.5, 0.0, 0.0723], ["N", 0.6667, 0.3333, 0.0723], ["N", 0.8333, 0.6667, 0.0723], ["N", 0.8333, 0.1667, 0.0723], ["Ga", 0.0, 0.5, 0.116], ["Ga", 0.1667, 0.8333, 0.116], ["Ga", 0.0, 0.0, 0.116], ["Ga", 0.1667, 0.3333, 0.116], ["Ga", 0.3333, 0.6667, 0.116], ["Ga", 0.3333, 0.1667, 0.116], ["Ga", 0.5, 0.5, 0.116], ["Ga", 0.6667, 0.8333, 0.116], ["Ga", 0.5, 0.0, 0.116], ["Ga", 0.6667, 0.3333, 0.116], ["Ga", 0.8333, 0.6667, 0.116], ["Ga", 0.8333, 0.1667, 0.116], ["N", 0.1667, 0.6667, 0.1303], ["N", 0.3333, 1.0, 0.1303], ["N", 0.1667, 0.1667, 0.1303], ["N", 0.3333, 0.5, 0.1303], ["N", 0.5, 0.8333, 0.1303], ["N", 0.5, 0.3333, 0.1303], ["N", 0.6667, 0.6667, 0.1303], ["N", 0.8333, 1.0, 0.1303], ["N", 0.6667, 0.1667, 0.1303], ["N", 0.8333, 0.5, 0.1303], ["N", 0.0, 0.8333, 0.1303], ["N", 1.0, 0.3333, 0.1303], ["Ga", 0.1667, 0.6667, 0.174], ["Ga", 0.3333, 1.0, 0.174], ["Ga", 0.1667, 0.1667, 0.174], ["Ga", 0.3333, 0.5, 0.174], ["Ga", 0.5, 0.8333, 0.174], ["Ga", 0.5, 0.3333, 0.174], ["Ga", 0.6667, 0.6667, 0.174], ["Ga", 0.8333, 1.0, 0.174], ["Ga", 0.6667, 0.1667, 0.174], ["Ga", 0.8333, 0.5, 0.174], ["Ga", 0.0, 0.8333, 0.174], ["Ga", 1.0, 0.3333, 0.174], ["N", 0.0, 0.5, 0.1883], ["N", 0.1667, 0.8333, 0.1883], ["N", 0.0, 0.0, 0.1883], ["N", 0.1667, 0.3333, 0.1883], ["N", 0.3333, 0.6667, 0.1883], ["N", 0.3333, 0.1667, 0.1883], ["N", 0.5, 0.5, 0.1883], ["N", 0.6667, 0.8333, 0.1883], ["N", 0.5, 0.0, 0.1883], ["N", 0.6667, 0.3333, 0.1883], ["N", 0.8333, 0.6667, 0.1883], ["N", 0.8333, 0.1667, 0.1883], ["Ga", 0.0, 0.5, 0.232], ["Ga", 0.1667, 0.8333, 0.232], ["Ga", 0.0, 0.0, 0.232], ["Ga", 0.1667, 0.3333, 0.232], ["Ga", 0.3333, 0.6667, 0.232], ["Ga", 0.3333, 0.1667, 0.232], ["Ga", 0.5, 0.5, 0.232], ["Ga", 0.6667, 0.8333, 0.232], ["Ga", 0.5, 0.0, 0.232], ["Ga", 0.6667, 0.3333, 0.232], ["Ga", 0.8333, 0.6667, 0.232], ["Ga", 0.8333, 0.1667, 0.232], ["N", 0.1667, 0.6667, 0.2463], ["N", 0.3333, 1.0, 0.2463], ["N", 0.1667, 0.1667, 0.2463], ["N", 0.3333, 0.5, 0.2463], ["N", 0.5, 0.8333, 0.2463], ["N", 0.5, 0.3333, 0.2463], ["N", 0.6667, 0.6667, 0.2463], ["N", 0.8333, 1.0, 0.2463], ["N", 0.6667, 0.1667, 0.2463], ["N", 0.8333, 0.5, 0.2463], ["N", 0.0, 0.8333, 0.2463], ["N", 1.0, 0.3333, 0.2463], ["H", 0.3333, 1.0, 0.2691], ["H", 0.1667, 0.1667, 0.2691], ["H", 0.3333, 0.5, 0.2691], ["H", 0.5, 0.8333, 0.2691], ["H", 0.6667, 0.6667, 0.2691], ["H", 0.6667, 0.1667, 0.2691], ["H", 0.8333, 0.5, 0.2691], ["H", 0.0, 0.8333, 0.2691], ["H", 1.0, 0.3333, 0.2691], ["O", 0.5072, 0.0263, 0.9587], ["O", 0.5144, 0.107, 0.9039], ["O", 0.3737, 0.17, 0.7679], ["Hf", 0.4884, 0.1677, 0.8058], ["Hf", 0.4441, 0.9375, 0.8725], ["Hf", 0.0937, 0.9194, 0.886], ["O", 0.8241, 0.652, 0.6696], ["O", 0.5708, 0.5569, 0.778], ["Hf", 0.2732, 0.959, 0.7505], ["O", 0.1542, 0.8226, 0.6662], ["O", 0.1645, 0.0279, 0.8499], ["O", 0.8143, 0.3396, 0.9104], ["Hf", 0.3365, 0.4589, 0.7006], ["Hf", 0.3877, 0.8355, 0.8032], ["O", 0.3718, 0.7524, 0.8459], ["O", 0.6323, 0.0014, 0.8528], ["O", 0.6483, 0.3243, 0.6671], ["Hf", 0.6881, 0.1667, 0.933], ["O", 0.8391, 0.795, 0.7831], ["O", 0.7449, 0.5765, 0.8257], ["O", 0.2393, 0.3347, 0.8509], ["O", 0.5236, 0.8507, 0.9012], ["O", 0.8624, 0.3123, 0.724], ["O", 0.9702, 0.6265, 0.7174], ["Hf", 0.9466, 0.374, 0.8729], ["O", 0.9805, 0.1524, 0.7177], ["O", 0.4972, 0.015, 0.7757], ["Hf", 0.1608, 0.4941, 0.9308], ["Hf", 0.0086, 0.8103, 0.6903], ["Hf", 0.8763, 0.7051, 0.7511], ["O", 0.4926, 0.5234, 0.6682], ["O", 0.975, 0.9595, 0.6686], ["O", 0.2839, 0.6741, 0.7736], ["O", 0.5053, 0.5195, 0.9566], ["O", 0.143, 0.3337, 0.9583], ["O", 0.0547, 0.3216, 0.9057], ["Hf", 0.8442, 0.814, 0.9344], ["Hf", 0.7966, 0.1157, 0.8213], ["Hf", 0.1093, 0.5882, 0.7469], ["O", 0.2648, 0.7796, 0.7261], ["O", 0.4229, 0.325, 0.7074], ["O", 0.9707, 0.9904, 0.9588], ["Hf", 0.5064, 0.7055, 0.9296], ["O", 0.1378, 0.4913, 0.8523], ["Hf", 0.1202, 0.3679, 0.8157], ["O", 0.6864, 0.7526, 0.9044], ["O", 0.4498, 0.3592, 0.8946], ["O", 0.2244, 0.8573, 0.7868], ["O", 0.227, 0.0957, 0.907], ["O", 0.4387, 0.0323, 0.72], ["O", 0.3113, 0.136, 0.6643], ["O", 0.3792, 0.1975, 0.9573], ["Sc", 0.7942, 0.4445, 0.7007], ["O", 0.6726, 0.8304, 0.6687], ["O", 0.6711, 0.812, 0.9594], ["O", 0.3371, 0.6579, 0.9572], ["Hf", 0.35, 0.5628, 0.8567], ["O", 0.6769, 0.2116, 0.8186], ["O", 0.5431, 0.7794, 0.7942], ["O", 0.8282, 0.8187, 0.7164], ["O", 0.0773, 0.8833, 0.7342], ["O", 0.4814, 0.2882, 0.8411], ["Sc", 0.6558, 0.6619, 0.6937], ["O", 0.6346, 0.3501, 0.7824], ["Hf", 0.8298, 0.9866, 0.6949], ["Sc", 0.9763, 0.1561, 0.933], ["Hf", 0.6332, 0.47, 0.8645], ["Hf", 0.8919, 0.5429, 0.9271], ["O", 0.6754, 0.3414, 0.9575], ["O", 0.9405, 0.9706, 0.8999], ["O", 0.8587, 0.1482, 0.6663], ["O", 0.7767, 0.1282, 0.7732], ["Hf", 0.4722, 0.1831, 0.6883], ["Sc", 0.9712, 0.2212, 0.7587], ["O", 0.0149, 0.515, 0.9591], ["O", 0.6209, 0.2853, 0.7252], ["O", 0.9459, 0.447, 0.6681], ["O", 0.7772, 0.0701, 0.9134], ["Hf", 0.4157, 0.5954, 0.7688], ["O", 0.9508, 0.7393, 0.9084], ["O", 0.259, 0.8854, 0.8955], ["O", 0.8403, 0.6581, 0.9601], ["O", 0.0014, 0.1716, 0.8007], ["O", 0.0841, 0.4181, 0.7727], ["O", 0.4743, 0.6601, 0.7194], ["O", 0.3418, 0.561, 0.9032], ["O", 0.6991, 0.5021, 0.9085], ["Hf", 0.6466, 0.1258, 0.7419], ["O", 0.9277, 0.3525, 0.8215], ["O", 0.1944, 0.877, 0.9595], ["O", 0.9341, 0.5752, 0.7752], ["O", 0.8934, 0.1725, 0.8606], ["O", 0.7983, 0.4318, 0.8574], ["Hf", 0.6846, 0.7199, 0.8121], ["O", 0.1591, 0.4801, 0.7162], ["Hf", 0.5136, 0.3775, 0.7501], ["Hf", 0.3366, 0.016, 0.9338], ["Hf", 0.8046, 0.437, 0.8097], ["O", 0.4862, 0.9986, 0.6675], ["O", 0.5515, 0.5985, 0.8517], ["Hf", 0.7446, 0.9391, 0.8795], ["O", 0.8398, 0.1835, 0.9621], ["O", 0.7803, 0.9007, 0.8361], ["O", 0.349, 0.687, 0.669], ["O", 0.3392, 0.413, 0.7465], ["O", 0.6505, 0.9789, 0.7161], ["O", 0.699, 0.5486, 0.7274], ["O", 0.3257, 0.5122, 0.8095], ["Hf", 0.9991, 0.3242, 0.6908], ["Hf", 0.4335, 0.8387, 0.6985], ["O", 0.1782, 0.3506, 0.6688], ["Hf", 0.3022, 0.2149, 0.8662], ["Hf", 0.529, 0.3788, 0.9353], ["O", 0.4011, 0.996, 0.8323], ["O", 0.0532, 0.5561, 0.9029]]}, "definitions": "The barrier for holes is the channel's valence edge less the insulator's, and that for electrons is the insulator's conduction edge less the channel's. By our own rule, the glass's valence edge passes over one filled level for every 20 anions, which in oxides usually puts it 0.2 to 0.7 eV under the highest, and with nitrogen can put it further. Its conduction edge passes over up to as many empty levels that are spread over fewer than ten atoms.", "run_times": ["r²SCAN and HSE06 on the channel's crystal (4 atoms): 11 s on 16 vCPUs (Intel Xeon).", "melt, quench and vibrations of the glass with PET-MAD, 6 runs (106 atoms): 2,211 to 2,326 s each on 4 vCPUs (AMD EPYC).", "r²SCAN relaxation of the glass in the DFT code, 6 runs (106 atoms): 157 to 809 s each on 16 vCPUs (AMD EPYC, Intel Xeon).", "levels of the glass in the DFT code, once with HSE06 and twice with dielectric-dependent PBE0, 6 runs (106 atoms): 526 to 819 s each on 16 vCPUs (AMD EPYC, Intel Xeon).", "melt and quench of the insulator on the channel with PET-MAD, 10 runs (283 atoms): 843 to 2,110 s each on 16 vCPUs (AMD EPYC, Intel Xeon).", "r²SCAN relaxation of the stack in the DFT code, 10 runs (373 atoms): 414 to 1,133 s each on 16 vCPUs (AMD EPYC, Intel Xeon)."]}